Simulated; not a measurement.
{"material": "amorphous SiO₂/largely crystalline HfO₂ with an oxide layer of 50% Ag and 50% Tl", "family": "dipole layers between amorphous silica and largely crystalline hafnia", "design": {"dopant": "Ag", "codopant": "Tl", "share": 50}, "added_cations_1e14_per_cm2": {"Ag": 3.63, "Tl": 3.63}, "method": "Learned potentials made this structure. NEP89 quenched the two films, and PET-MAD relaxed them, and then, with every mass set to 25 u, melted the middle of the stack at 5000 K, held it at 3200 K for 4.5 ps, cooled it to 1400 K in 9 ps and then to 100 K, and relaxed it. r²SCAN at 500 eV (PAW, Γ point, dipole correction) then relaxed it for up to 12 steps, towards 0.12 eV/Å. Atoms tagged 0 stayed where the potentials put them, and those tagged 2 moved as one body. The undoped stacks' and crystalline oxides' values were calculated beforehand in the DFT code, with the same PAW files. A threshold shift is the vacuum step of a blank, which is the same stack with a layer of HfO₂, less this stack's.", "check_against_measurements": "This method missed its check: for six elements, differences between mean shifts were 0.32 V off, where 0.25 was allowed and predicting no change gives 0.44. That supports a large change's direction, and not its size. The other quantities are unchecked. No measured shift was compared for Ag. No measured shift was compared for Tl.", "limits": "There is no silicon channel, gate metal or fixed charge, and the layer was put at the interface by hand. The potentials have no explicit long-range electrostatics. PET-MAD's energies favour large dipoles more than r²SCAN's do, so it probably exaggerates differences between layers. The slab's free faces can set its gap. The melt's height is fixed by an assumed volume for each oxide, which the added thickness mostly repeats.", "note": "This is one small glass. Its step scatters from glass to glass by 0.6 to 1.2 V, depending on the layer, so only the mean of many is a prediction. A state's shares are as the DFT code divides it among the atoms, and another division would give other shares.", "zero_of_the_shifts": "The blank only adds HfO₂ to HfO₂, which should shift nothing, yet its vacuum step lies 0.26 ± 0.05 V from that of the stack with no layer, for an unknown cause. So the zero of these shifts is unsure by about that much, and those from the blank were mostly more negative than the measured ones.", "threshold_shift_of_all_cells_V": {"mean": -0.949, "standard_error": 0.081, "cells": 123, "mean_from_the_stack_with_no_layer": -0.672}, "r2SCAN": {"vacuum_step_hafnia_less_silica_eV": -1.253, "slab_gap_eV": 2.532, "highest_filled_state_shares": {"O": 0.6, "Si": 0.02, "Hf": 0.0, "Ag": 0.29, "Tl": 0.1}, "lowest_empty_state_shares": {"O": 0.31, "Si": 0.01, "Hf": 0.03, "Ag": 0.25, "Tl": 0.4}, "threshold_shift_V": -0.365, "largest_force_left_eV_per_angstrom": 0.117, "dopants": {"Ag": {"effective_coordination_number": 3.5, "oxygen_bond_angstrom": 2.358, "share_of_its_oxygens_on_Si": 0.8, "share_of_its_oxygens_on_Hf": 0.53}, "Tl": {"effective_coordination_number": 2.64, "oxygen_bond_angstrom": 2.574, "share_of_its_oxygens_on_Si": 0.6, "share_of_its_oxygens_on_Hf": 0.7}}, "Si_O_Si_bridges": 41, "oxygens_on_one_Si": 14, "O_O_bonds": 0}, "structure_from_the_learned_potentials": {"cell_angstrom": [10.5, 10.5, 29.0], "elements": "O O O O O O Si Si O Si Si O Si Si O O O Si O O O O O Si O Si O O O O O O Si O O Si Si Si O Si O O O O Si O O O Si O O Si Si Si O Si O O O Si O Si O O O Si O O O Si O O O Hf O Hf O O Hf O O O O O Hf Hf O O O O O O Hf O Hf O O O O Hf O O O O O O Hf Hf Hf Hf O O Hf O O O Hf Hf O O O Hf O O O Hf Hf Hf O Hf O O O Hf Hf O O Hf O O O O O Hf Ag O Ag O Ag O Tl Tl Tl Tl O Ag", "tags": "010010110101110000001111100001100101110110010101000011100010001111111111211221122212122212112112111122211112121122222122212122222121121112112111111111111111", "positions_angstrom": [[6.141, 8.973, 7.462], [2.586, 2.512, 10.873], [9.391, 1.949, 9.222], [10.166, 5.298, 6.416], [0.938, 7.77, 10.015], [6.963, 2.756, 8.575], [8.304, 3.224, 9.429], [3.245, 1.286, 14.305], [1.742, 6.793, 5.644], [4.363, 8.716, 10.655], [8.683, 5.002, 7.022], [9.092, 0.247, 11.332], [9.015, 10.178, 15.504], [3.421, 3.764, 19.329], [5.403, 3.307, 6.617], [3.148, 7.397, 7.821], [1.824, 9.548, 8.145], [3.17, 6.574, 6.416], [3.683, 3.306, 8.595], [4.172, 9.455, 9.212], [5.32, 9.62, 11.6], [9.408, 10.191, 13.888], [0.617, 9.1, 12.345], [3.101, 3.825, 10.053], [3.656, 0.01, 13.401], [0.199, 6.823, 6.166], [8.494, 9.266, 6.738], [4.538, 7.1, 5.688], [6.724, 8.22, 5.167], [2.974, 8.503, 11.457], [9.72, 5.454, 11.017], [7.877, 6.436, 6.801], [0.592, 8.653, 8.732], [1.786, 4.828, 10.11], [10.077, 9.801, 9.216], [9.078, 0.448, 9.711], [1.458, 7.975, 11.52], [5.149, 9.784, 13.258], [7.638, 0.006, 8.976], [8.269, 6.002, 11.634], [4.392, 1.518, 15.46], [3.407, 5.007, 6.668], [8.854, 4.558, 8.596], [1.356, 6.495, 12.175], [5.357, 8.448, 6.105], [7.939, 5.471, 13.118], [4.016, 9.436, 6.447], [1.954, 3.253, 18.77], [8.147, 7.855, 5.956], [7.968, 3.675, 6.337], [6.979, 1.038, 6.629], [7.304, 10.127, 7.45], [1.706, 2.51, 12.248], [5.446, 5.7, 10.088], [6.194, 0.322, 13.951], [4.506, 4.257, 7.584], [0.11, 7.644, 7.568], [5.345, 5.358, 8.497], [5.213, 8.328, 13.913], [3.329, 9.028, 7.896], [9.567, 7.525, 5.188], [6.842, 2.643, 6.965], [6.965, 5.692, 10.6], [7.593, 9.421, 15.935], [2.832, 2.561, 13.424], [10.189, 10.456, 12.497], [4.353, 4.657, 10.758], [2.002, 0.93, 15.303], [4.957, 7.235, 10.363], [0.755, 5.18, 11.36], [0.74, 1.216, 12.462], [0.841, 3.874, 12.346], [10.404, 3.532, 23.831], [3.165, 0.38, 16.856], [6.927, 7.65, 19.828], [10.402, 10.223, 22.306], [5.152, 9.104, 22.018], [6.96, 5.126, 20.116], [5.28, 6.426, 19.634], [5.152, 6.382, 21.819], [5.153, 3.853, 22.009], [6.9, 3.533, 23.829], [6.675, 2.321, 19.738], [8.652, 9.108, 22.013], [5.107, 1.045, 19.684], [6.902, 4.971, 22.299], [10.405, 6.339, 23.771], [10.4, 1.089, 23.783], [3.808, 1.632, 18.225], [1.651, 9.103, 22.014], [10.43, 5.365, 20.067], [3.12, 5.124, 20.207], [1.651, 7.63, 23.403], [10.481, 0.362, 20.055], [3.43, 7.398, 17.231], [8.653, 3.858, 22.017], [8.657, 10.301, 18.296], [3.415, 9.053, 16.206], [1.373, 7.547, 17.863], [7.017, 8.943, 18.211], [5.16, 1.132, 21.822], [8.652, 6.385, 21.816], [3.399, 8.779, 23.833], [6.801, 10.292, 20.067], [3.46, 7.356, 19.346], [8.881, 2.718, 18.582], [6.492, 0.947, 15.872], [1.652, 2.384, 23.408], [8.683, 6.454, 19.587], [5.152, 7.632, 23.406], [8.788, 7.848, 18.031], [3.682, 2.56, 20.403], [10.404, 4.969, 22.3], [3.403, 6.336, 23.775], [1.657, 6.38, 21.817], [10.4, 8.78, 23.83], [3.402, 10.217, 22.305], [10.445, 9.233, 18.342], [6.902, 6.339, 23.774], [6.903, 8.781, 23.832], [8.653, 1.137, 21.822], [1.971, 1.336, 19.704], [1.654, 3.851, 22.013], [10.264, 9.448, 16.234], [3.404, 3.53, 23.83], [3.403, 4.969, 22.3], [8.651, 7.635, 23.401], [5.154, 2.385, 23.404], [3.405, 1.088, 23.774], [8.5, 1.168, 19.716], [1.648, 1.13, 21.825], [5.722, 0.026, 17.587], [4.83, 4.42, 18.645], [6.902, 10.223, 22.307], [7.121, 3.757, 18.366], [10.443, 7.985, 19.984], [1.552, 0.127, 18.061], [8.653, 2.385, 23.408], [3.398, 10.438, 20.201], [8.29, 5.315, 17.926], [6.907, 1.09, 23.782], [6.498, 2.848, 16.673], [3.482, 5.883, 16.1], [1.464, 6.681, 19.758], [4.712, 4.124, 16.137], [5.483, 7.465, 17.795], [7.362, 8.394, 9.97], [8.017, 3.307, 10.959], [7.489, 8.07, 13.634], [8.433, 7.61, 11.665], [4.933, 5.957, 13.796], [9.138, 6.556, 15.814], [7.944, 3.081, 13.219], [10.366, 3.111, 16.651], [8.555, 1.206, 15.816], [1.532, 8.994, 14.725]]}, "structure_after_r2SCAN": {"cell_angstrom": [10.5, 10.5, 29.0], "elements": "O O O O O O Si Si O Si Si O Si Si O O O Si O O O O O Si O Si O O O O O O Si O O Si Si Si O Si O O O O Si O O O Si O O Si Si Si O Si O O O Si O Si O O O Si O O O Si O O O Hf O Hf O O Hf O O O O O Hf Hf O O O O O O Hf O Hf O O O O Hf O O O O O O Hf Hf Hf Hf O O Hf O O O Hf Hf O O O Hf O O O Hf Hf Hf O Hf O O O Hf Hf O O Hf O O O O O Hf Ag O Ag O Ag O Tl Tl Tl Tl O Ag", "tags": "010010110101110000001111100001100101110110010101000011100010001111111111211221122212122212112112111122211112121122222122212122222121121112112111111111111111", "positions_angstrom": [[6.141, 8.973, 7.462], [2.619, 2.49, 10.887], [9.391, 1.949, 9.222], [10.166, 5.298, 6.416], [0.939, 7.734, 9.988], [6.963, 2.756, 8.575], [8.307, 3.221, 9.424], [3.301, 1.166, 14.27], [1.742, 6.793, 5.644], [4.379, 8.668, 10.618], [8.683, 5.002, 7.022], [9.111, 0.252, 11.33], [9.095, 9.955, 15.454], [3.558, 3.454, 19.254], [5.403, 3.307, 6.617], [3.148, 7.397, 7.821], [1.824, 9.548, 8.145], [3.17, 6.574, 6.416], [3.683, 3.306, 8.595], [4.172, 9.455, 9.212], [5.36, 9.557, 11.556], [9.484, 10.095, 13.857], [0.653, 9.082, 12.27], [3.107, 3.807, 10.056], [3.704, -0.084, 13.334], [0.199, 6.823, 6.166], [8.494, 9.266, 6.738], [4.538, 7.1, 5.688], [6.724, 8.22, 5.167], [2.999, 8.44, 11.426], [9.724, 5.425, 11.077], [7.877, 6.436, 6.801], [0.592, 8.653, 8.732], [1.78, 4.794, 10.12], [10.077, 9.801, 9.216], [9.082, 0.45, 9.705], [1.479, 7.937, 11.482], [5.161, 9.613, 13.216], [7.638, 0.006, 8.976], [8.253, 5.906, 11.721], [4.464, 1.343, 15.419], [3.407, 5.007, 6.668], [8.854, 4.558, 8.596], [1.383, 6.468, 12.172], [5.357, 8.448, 6.105], [7.946, 5.28, 13.182], [4.016, 9.436, 6.447], [2.083, 2.947, 18.698], [8.147, 7.855, 5.956], [7.968, 3.675, 6.337], [6.979, 1.038, 6.629], [7.304, 10.127, 7.45], [1.744, 2.472, 12.264], [5.468, 5.679, 10.09], [6.253, 0.046, 13.956], [4.506, 4.257, 7.584], [0.11, 7.644, 7.568], [5.345, 5.358, 8.497], [5.118, 8.12, 13.77], [3.329, 9.028, 7.896], [9.567, 7.525, 5.188], [6.842, 2.643, 6.965], [6.961, 5.641, 10.665], [7.693, 9.147, 15.856], [2.875, 2.477, 13.443], [10.227, 10.42, 12.475], [4.363, 4.635, 10.752], [2.061, 0.753, 15.252], [4.982, 7.208, 10.319], [0.764, 5.141, 11.383], [0.769, 1.188, 12.458], [0.906, 3.851, 12.382], [10.539, 3.214, 23.758], [3.238, 0.145, 16.774], [7.054, 7.334, 19.758], [10.537, 9.905, 22.233], [5.288, 8.786, 21.946], [7.097, 4.816, 20.044], [5.404, 6.115, 19.561], [5.287, 6.064, 21.746], [5.288, 3.535, 21.936], [7.036, 3.215, 23.756], [6.81, 2.0, 19.662], [8.787, 8.79, 21.94], [5.243, 0.734, 19.604], [7.037, 4.653, 22.226], [10.54, 6.021, 23.698], [10.535, 0.771, 23.71], [3.926, 1.336, 18.167], [1.786, 8.785, 21.941], [10.567, 5.051, 19.996], [3.248, 4.807, 20.139], [1.787, 7.312, 23.33], [10.612, 0.028, 19.991], [3.546, 7.175, 17.194], [8.788, 3.54, 21.944], [8.781, 10.009, 18.223], [3.524, 8.819, 16.148], [1.5, 7.284, 17.811], [7.145, 8.643, 18.149], [5.295, 0.814, 21.749], [8.787, 6.067, 21.744], [3.534, 8.461, 23.76], [6.936, 9.973, 20.004], [3.587, 7.053, 19.298], [9.038, 2.419, 18.556], [6.576, 0.723, 15.841], [1.787, 2.066, 23.335], [8.821, 6.163, 19.512], [5.287, 7.314, 23.333], [8.908, 7.556, 17.957], [3.814, 2.254, 20.337], [10.54, 4.651, 22.227], [3.538, 6.018, 23.702], [1.792, 6.062, 21.744], [10.536, 8.462, 23.757], [3.537, 9.899, 22.232], [10.561, 8.938, 18.267], [7.037, 6.021, 23.701], [7.038, 8.463, 23.759], [8.788, 0.819, 21.749], [2.099, 1.028, 19.644], [1.789, 3.533, 21.94], [10.354, 9.214, 16.164], [3.539, 3.212, 23.757], [3.538, 4.651, 22.227], [8.787, 7.317, 23.328], [5.289, 2.067, 23.331], [3.54, 0.77, 23.701], [8.63, 0.854, 19.651], [1.784, 0.812, 21.752], [5.865, -0.235, 17.55], [4.961, 4.118, 18.582], [7.038, 9.905, 22.234], [7.287, 3.459, 18.325], [10.555, 7.668, 19.913], [1.652, -0.142, 17.986], [8.788, 2.067, 23.335], [3.526, 10.132, 20.128], [8.459, 5.011, 17.865], [7.042, 0.772, 23.709], [6.601, 2.615, 16.642], [3.552, 5.643, 16.076], [1.585, 6.376, 19.697], [4.888, 3.949, 16.044], [5.593, 7.191, 17.738], [7.439, 8.656, 10.426], [8.037, 3.283, 10.961], [7.35, 7.531, 14.039], [8.377, 7.504, 11.918], [4.331, 5.849, 13.637], [9.326, 6.179, 15.701], [7.43, 2.928, 13.127], [10.592, 2.909, 16.696], [8.612, 0.968, 15.816], [1.611, 8.816, 14.659]]}, "run_times": ["melt and quench of 2 cells with the learned potential PET-MAD, 64 runs (156 atoms): 1,989 to 6,281 s each on 4 vCPUs (AMD EPYC, Intel Xeon).", "r²SCAN relaxation, 124 runs (156 atoms): 122 to 889 s each on 16 vCPUs (AMD EPYC, Intel Xeon).", "HSE06 single point, 4 runs (156 atoms): 450 to 810 s each on 16 vCPUs (AMD EPYC, Intel Xeon)."]}